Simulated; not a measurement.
{"formula": "AmCl4", "space_group": "P-1", "property": "refractive index and optical absorption", "method": {"name": "r²SCAN+rVV10 by independent particles, moved to HSE06's gap, without excitons, local fields, phonons or spin–orbit coupling", "program": "dft", "known_error": "In our test on PbTe, whose gap spin–orbit coupling nearly closes, this method falsely made it a solar cell of 28% efficiency."}, "notes": ["Spin–orbit coupling, which is left out, splits a partly filled f shell, and may change the gap and this spectrum markedly.", "The onsets share the error of HSE06's gap. We have no test on such magnets, and in our tests on four magnetic dioxides of actinides HSE06 missed the measured gap by 0.3 eV on average.", "The remaining notes are on the crystal's structure and ground state.", "Nearly all the compounds of Am from which the hull is built are copies of like elements' compounds, so a missing competing phase is likelier than usual.", "A partly filled 5f shell has several states in r²SCAN, and a calculation can end in one that is up to 0.1 eV per atom above the lowest, with another gap and another ranking of the magnetic orders. In our tests against measurement, r²SCAN bound trivalent americium too weakly, by about 0.8 eV for each Am atom, and tetravalent by 0.4. So it can make americium divalent where it really isn't.", "r²SCAN puts the filled 5f levels of americium too high and the empty ones too low, so the real gap may be much wider than r²SCAN's, as it was by 1.5 to 2 eV in our tests of three dioxides.", "The ground state's two gaps alone don't show whether spin–orbit coupling has inverted the bands.", "With spin–orbit coupling a gap in r²SCAN+rVV10 is usually too narrow, unless the bands are inverted, so it needn't be nearer the real one than the gap without.", "r²SCAN+rVV10 can choose the wrong magnetic order, or give one to a crystal that really has none."], "caution": "Some of these results are doubtful; see the notes after them.", "values": {"refractive_index_at_long_wavelengths": 1.9, "electronic_permittivity": 3.6, "refractive_index_at_589_nm": 1.97, "refractive_index_at_589_nm_by_polarisation": {"at 6° from b": 1.8, "nearly perpendicular to the ab plane": 1.89, "at 24° from a": 2.2}, "birefringence_at_long_wavelengths": 0.335, "birefringence_at_589_nm": 0.396, "abbe_number": null, "onset_of_direct_absorption_at_1_per_μm_eV": 2.76, "onset_above_band_gap_eV": 0.08, "onset_of_direct_absorption_at_10_per_μm_eV": 2.93, "direct_absorption_at_589_nm_per_μm": 0, "efficiency_of_an_ideal_solar_cell_0.5_μm_thick_by_direct_absorption_percent": 7.2}, "structure": {"cell": {"a": 7.013, "b": 6.823, "c": 7.083, "alpha": 67.23, "beta": 67.15, "gamma": 70.04}, "sites": [["Am", "2i", 0.181, 0.0108, 0.1774], ["Cl", "2i", 0.0551, 0.711, 0.5674], ["Cl", "2i", 0.1249, 0.737, 0.0201], ["Cl", "2i", 0.3538, 0.0956, 0.4786], ["Cl", "2i", 0.4275, 0.2701, 0.8488]], "relaxed_in": "r²SCAN+rVV10", "starting_structure": "a guess, made by putting other elements into another crystal's structure, with its cell estimated from like compounds, by learned potentials and a fit to DFT's volumes"}, "ground_state": {"method": "r²SCAN+rVV10", "program": "dft", "energy_above_hull_meV_per_atom": 60, "magnetic_order": "ferromagnetic", "kind_of_order_is_decided_in_this_method": false}, "notes_on_the_results": {"notes": ["Spin–orbit coupling takes much of r²SCAN+rVV10's gap, so this spectrum, which lacks it, may be far from the real one.", "Every transition is moved up by 2.34 eV, which makes the least direct gap 2.75 eV, as in HSE06. The band gap in HSE06 is 2.68 eV, and without phonons nothing is absorbed between the two.", "The transition across r²SCAN+rVV10's least direct gap, at Γ, is forbidden or nearly so: its Kane energy 2|p|²/m is under 0.01 eV. No transition at that point up to 3.0 eV higher has a mean Kane energy of 1 eV.", "Some polarisation reaches 1 per μm at 2.75 eV, and at 2.87 eV all of them do, a spread of 0.12 eV. The first polarisation lies at 18° from c and the last at 46° from a, 79° apart.", "Up to 10 eV, the mean ε₂, smoothed by 0.1 eV, has 5 peaks, of which the lowest in energy and the most prominent are 1.3 at 3.1 eV, 0.86 at 4.7 eV, 3.9 at 5.7 eV and 2.2 at 7.9 eV.", "The mean index rises by 0.0939 from 656 to 486 nm, for an Abbe number of 10.4, which doesn't count, since the crystal absorbs at or near those wavelengths.", "Sunlight (AM1.5G) offers 4.2 mA/cm² above the band gap of 2.68 eV, of which a film 500 nm thick on a mirror, with no reflection at its front, absorbs 3.3 by direct transitions. With only the radiative loss of a perfect absorber with that gap, a film's efficiency would be 7.2%. That is as uncertain as the absorption near the edge.", "The shift exceeds the gap that it corrects, so the strength of the absorption near the edge is uncertain. Where that absorption is strong, the index is uncertain too, even at long wavelengths. In a magnet one shift for all transitions is crude, and those within an ion's own shell, which colour many such crystals, are missing. Local fields would lower the index and the absorption most for light polarised perpendicular to its layers. In our tests on four layered semiconductors, that index less the one within the layers was 0.2 to 0.6 too high, so a large birefringence may be half the real one, and a small one many times too small or of the wrong sign. With Am, spin–orbit coupling could lower the edge by anything from almost nothing to about 1.2 eV, and no value from this spectrum is corrected for that. If p, d or f levels of Am form a band edge, spin–orbit coupling mixes them, which can brighten a weak or forbidden transition, though not one that parity forbids, and can shrink the spread between polarisations. r²SCAN+rVV10 misplaces the f levels of Am, so the transitions from or to them are unreliable.", "The remaining notes are on the crystal's structure and ground state.", "The ground state's moments on americium are the spins alone, without the orbital moments that spin–orbit coupling brings. The real moments on americium, and their order, may be quite different, or they may vanish.", "The magnetic order is undecided, since the lowest states are too close to rank with confidence.", "The gap depends on the order: in r²SCAN+rVV10 and on the same k-points, another state, with opposed spins and no net moment, has a gap that is 0.08 eV wider."]}, "run_times": {"this_property": ["HSE06 single point with band energies, 2 runs (10 atoms, 3×3×3 k-mesh, bands at 7 k-points, spin-polarised): 4.9 to 7.6 min each on 16 vCPUs (Intel Xeon).", "PBEsol+U single point, 2 runs (10 atoms, 12 k-points, spin-polarised): 16 to 32 s each on 4 vCPUs (Intel Xeon).", "PBEsol+U search for the lowest filling of the orbitals (10 atoms, 12 k-points, spin-polarised, light settings): 59 s on 4 vCPUs (Intel Xeon).", "r²SCAN+rVV10 single point with independent-particle optics, 2 runs (10 atoms, 168 k-points, spin-polarised): 3.3 min (1 k-point for the optics, 38 empty bands) and 16 min (75 empty bands, k·p interpolation between the k-points) on 16 vCPUs (Intel Xeon).", "Together these used 8.6 vCPU-hours."]}}